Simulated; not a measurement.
{"subject": "A step of wet etching: the Ga–N bond of Ga(OH)₂(H₂O)–NH₂, attacked in water by H₃O⁺ (hydrolysis), with 3 further water molecules", "context": "The cluster is a free molecule that stands for one site of GaN, with no lattice to hold it. A metal starts with at most four neighbours here, fewer than it has in many solids, and so may react far more easily than its film. Its levels include its uptake of water, which is taken to be fast, so they aren't like for like with a nonmetal's. It can take up only the case's own few waters, which it shares with any second metal, so it may still have too few. The etchant is met in acid baths. Clusters and etchants are crossed systematically, so this needn't be a workable etch, and one step's rate isn't a film's etch rate.", "cluster_smiles": "[OH][Ga:1]([OH])(<-[OH2])[NH2:2]", "etchant_smiles": "[OH3+:3]", "numbered_atoms": "1 is the centre, 2 leaves it, and 3 or an atom like it attacks. Protons on N, O, S and halogens are free to move, so the names are of the starting forms.", "total_charge": 1, "method": {"search": "A learned potential (OrbMol-v2), with a correction for the solvent that we fitted to DFT, searched at random for the complexes, intermediates and saddles, with protons passing directly or by way of the other molecules. It kept only paths on which the named etchant breaks the named bond, though a water may bind the centre too, and which leave the cluster's other bonds whole. So an attack by another of the molecules, on another bond or on a capping group may be faster. Most of that search ran on a quicker network that we taught to copy the potential, which then refined the lowest. A second search tried more of the waters on each metal, and other ways of sharing them and their protons, at the minima and saddles of the likelier paths, and a third did so again at those that then seemed to decide the barrier. DFT converged those that seemed clearly lower, and ωB97M-V chose among them. B3LYP-D4 binds each of a metal's ligands about 10 kJ/mol more weakly than ωB97M-V. That, and its liking for H₃O⁺, were then allowed for in choosing those forms, the paths and the side wells. All structures are closed shells, so no path by way of radicals, or of the solid's own electrons and holes, was searched.", "structures_and_vibrations": "B3LYP-D4 in PySCF, in a C-PCM continuum of water with SMD's radii (but at least 2 Å for metals), then converged the lowest candidates, followed each saddle downhill to both its ends by relaxations in short steps, and gave the vibrations, by differences of its forces. Its basis is def2-SVP on H to F, and def2-TZVP on heavier atoms without the main groups' f functions, with diffuse functions on N, chalcogens and halogens. Every structure, vibration and energy here is from DFT or beyond. ", "energies": "Final energies are single points by PySCF, in the def2-TZVPD basis with density fitting, in SMD's continuum of water at 25 °C, with SMD18's radii for Br and I and at least 2 Å for each metal. Elements past Kr have def2's scalar-relativistic core potentials, and there is no other relativity, no spin–orbit coupling and no counterpoise correction. The second continuum is C-PCM, with 1.2 times the van der Waals radii (1.32 Å for H, and at least 2.4 Å for metals) and no surface tensions. The values in a vacuum are on the same structures. There most ions with two or more negative charges don't bind their last electrons, which only the basis holds in. CCSD(T) is a composite estimate of its basis limit in a vacuum, with ωB97M-V's solvation energy added: Hartree–Fock in quadruple zeta, MP2's correlation extrapolated from triple and quadruple zeta (both by PySCF), and Psi4's DLPNO-CCSD(T) less its local MP2 in triple zeta, with its normal cut-offs, but for a tight one on pairs and looser ones on triples. The bases are jun-cc-pV(n+d)Z for H, B to F and Al to Cl, cc-pwCVnZ for the d block, and aug-cc-pwCVnZ less its highest diffuse shell for the heavier p block, with core potentials from Cu on. The d block's outer cores and the heavier p block's d shells are correlated, and other cores are frozen. On 14 small reactions of ours, the local approximation was 0.014 eV (0.6% of their mean size) from canonical CCSD(T) on average, and at most 0.04 eV (3%), and bound every complex a little too weakly.", "charges_and_bond_orders": "Charges, Wiberg's bond orders (both in intrinsic atomic orbitals) and frontier levels are ωB97M-V's in SMD. Atoms are numbered by their lines in that point's own structure, and angles are in degrees.", "free_energies": "A free energy adds to each method's energy the zero-point and thermal terms of a rigid rotor and harmonic oscillator, with Grimme's free-rotor entropy for soft modes, at 1 mol/L. Each state is the lowest arrangement that was found for it, with no symmetry number or entropy of conformers, so values are for one bond. Changes of conformer and of hydrogen bonds, the moves of protons away from an intermediate's centre or within the reactants' and products' complexes, and a metal's uptake of water are all taken to be fast.", "barriers_and_rates": "The barrier is the largest rise in free energy along the path, from the separate reactants, their complex, or any intermediate that is reached before that rise's top. B3LYP-D4, with estimated thermal terms, judges which minima off the path are so reached. But where such a minimum seemed deep enough to raise the barrier, and its way in lay within about 30 kJ/mol of that top, ωB97M-V at 25 °C settles it for all methods. Every method's barrier is along the path that is lowest by ωB97M-V, which needn't be its own lowest. Rates are Eyring's, with no tunnelling or recrossing. The continuum is that of pure water at 25 °C at every temperature, which is a rough stand-in for a hot or concentrated bath, and its own entropy is counted in the energy. Bringing molecules together costs a gas's entropy here, so a barrier from the separate reactants probably grows too fast with temperature, by roughly 15 kJ/mol in 100 K, and these rates give no reliable activation energy."}, "known_errors": "These calculations missed their check against measurements, in every method. On 31 measured rates of molecules in water, ωB97M-V's barriers are 13 kJ/mol (17%) off on average, which is over a hundredfold in rate. It orders 49 of 53 clearly different pairs of molecules' rates rightly, but its differences are about as far off as the measured ones are large. Against 19 etch rates of Si, Ge and their compounds, each taken as one site's barrier, it's 27 kJ/mol (30%) off, and orders only 16 of 21 clear pairs rightly, so it doesn't predict selectivities. Its 22 activation energies are 30 kJ/mol (51%) too low on average. No molecule tested an oxidation, fluoride's attack on Si, or any bond of Si or Ge but Si–O, and nothing tested HfO₂, ZrO₂, a low-k film or any III–V compound but AlN. For metals, ωB97M-V's barriers are 15 kJ/mol (29%) too low on average for eight exchanges on dissolved Al and Ga. Against nine etch rates of metals' oxides they are 44 (54%) too low, and order only 8 of 14 clear pairs rightly. Water's own path also runs in such a bath, so a barrier above water's doesn't mean that this etchant slows the step. In our own tests, three new searches in place of the one, with an earlier and less thorough way of following them up, moved 102 barriers by 4 kJ/mol (6%) on average, 13 of them by over 10, and by at most 26. Converging and vibrating the structures again in a triple-zeta basis on every atom moved 21 smaller cases' barriers by 1.2 kJ/mol (1.4%) on average, and by at most 4. The forces leave out the grid's response. Adding it, on a finer grid, moved 34 structures' free energies by 0.3 kJ/mol on average (0.4% of a typical barrier), and by at most 3.", "separate_reactants": {"about": "The zero of every level is the cluster alone at 1 mol/L, and the etchant together with its waters at 1 mol/L, each in the continuum. The cluster's form has NH₃(Ga) and OH(Ga) in place of the named form's NH₂(Ga) and OH₂(Ga), since none was found that is clearly lower by ωB97M-V. Its metal has taken up no more water there, so the other levels include any that it then binds.", "cluster": {"centre": "Ga2", "centre's_charge": 1.38, "centre's_neighbours": [{"atoms": "Ga2–N1", "group": "NH₃, which leaves", "length_ang": 2.02, "bond_order": 0.44, "charge": -0.79, "hydrogen_bonds_accepted": 0}, {"atoms": "Ga2–O3", "group": "OH", "length_ang": 1.849, "bond_order": 0.68, "charge": -0.95, "hydrogen_bonds_accepted": 0, "angle_from_the_leaving_atom": 108}, {"atoms": "Ga2–O4", "group": "OH", "length_ang": 1.847, "bond_order": 0.69, "charge": -0.95, "hydrogen_bonds_accepted": 0, "angle_from_the_leaving_atom": 100}, {"atoms": "Ga2–O5", "group": "OH", "length_ang": 1.847, "bond_order": 0.68, "charge": -0.95, "hydrogen_bonds_accepted": 0, "angle_from_the_leaving_atom": 107}], "highest_filled_eV": -10.715, "lowest_empty_eV": 0.479}, "etchant_with_its_waters": {"molecules": "H₃O⁺ + 3 H₂O", "highest_filled_eV": -12.24, "imaginary_modes_counted_as_real_per_cm": ["30i"]}}, "mechanism": "hydrolysis, in which the metal's uptake of water isn't counted as a step of its own", "lowest_path_found": [{"point": "the reactants' complex", "molecules": "GaH₇NO₃⁺ + 4 H₂O", "free_energy_at_25_C_kJ_per_mol": {"ωB97M-V": -9.7, "PBE0-D3(BJ)": -17.9, "r²SCAN-D4": -15.8, "LC-ωPBE-D3(BJ)": -9.2, "ωB97M-V in C-PCM": -19.2}, "energy_without_thermal_terms_by_ωB97M-V_kJ_per_mol": -76.8, "centre": "Ga2", "centre's_charge": 1.43, "centre's_neighbours": [{"atoms": "Ga2–N5", "group": "NH₃, which leaves", "length_ang": 1.99, "bond_order": 0.48, "charge": -0.79, "hydrogen_bonds_accepted": 0}, {"atoms": "Ga2–O1", "group": "OH₂", "length_ang": 1.914, "bond_order": 0.49, "charge": -0.73, "hydrogen_bonds_accepted": 0, "angle_from_the_leaving_atom": 103}, {"atoms": "Ga2–O3", "group": "OH", "length_ang": 1.831, "bond_order": 0.7, "charge": -0.87, "hydrogen_bonds_accepted": 1, "angle_from_the_leaving_atom": 112}, {"atoms": "Ga2–O4", "group": "OH", "length_ang": 1.832, "bond_order": 0.7, "charge": -0.88, "hydrogen_bonds_accepted": 1, "angle_from_the_leaving_atom": 104}], "imaginary_modes_counted_as_real_per_cm": ["23i"]}, {"point": "saddle 1", "what": "Between the two ends of its descents, Ga2–N5 breaks and H13 moves from O4 to N5.", "unstable_mode_per_cm": "194i", "that_mode_mostly_changes": ["N5–H13", "Ga2–N5"], "free_energy_at_25_C_kJ_per_mol": {"ωB97M-V": 40.4, "PBE0-D3(BJ)": 38.5, "r²SCAN-D4": 34.4, "LC-ωPBE-D3(BJ)": 48.1, "ωB97M-V in C-PCM": 30.1}, "energy_without_thermal_terms_by_ωB97M-V_kJ_per_mol": -28.2, "centre": "Ga2", "centre's_charge": 1.4, "centre's_neighbours": [{"atoms": "Ga2–N5", "group": "NH₃, which leaves", "length_ang": 2.883, "bond_order": 0.13, "charge": -0.83, "hydrogen_bonds_accepted": 1}, {"atoms": "Ga2–O1", "group": "OH", "length_ang": 1.833, "bond_order": 0.68, "charge": -0.88, "hydrogen_bonds_accepted": 1, "angle_from_the_leaving_atom": 86}, {"atoms": "Ga2–O3", "group": "OH", "length_ang": 1.817, "bond_order": 0.75, "charge": -0.91, "hydrogen_bonds_accepted": 0, "angle_from_the_leaving_atom": 85}, {"atoms": "Ga2–O4", "group": "OH₂", "length_ang": 1.941, "bond_order": 0.44, "charge": -0.71, "hydrogen_bonds_accepted": 0, "angle_from_the_leaving_atom": 68}, {"atoms": "Ga2–O7", "group": "OH₂", "length_ang": 1.946, "bond_order": 0.46, "charge": -0.7, "hydrogen_bonds_accepted": 0, "angle_from_the_leaving_atom": 167}], "other_changing_bonds": [{"atoms": "N5–H13", "length_ang": 2.011, "bond_order": 0.05}]}, {"point": "the products' complex", "molecules": "GaH₅O₄ + NH₄⁺ + 3 H₂O", "free_energy_at_25_C_kJ_per_mol": {"ωB97M-V": -5.8, "PBE0-D3(BJ)": -11.8, "r²SCAN-D4": -13.8, "LC-ωPBE-D3(BJ)": -2.0, "ωB97M-V in C-PCM": -23.4}, "energy_without_thermal_terms_by_ωB97M-V_kJ_per_mol": -82.1, "centre": "Ga2", "centre's_charge": 1.4, "centre's_neighbours": [{"atoms": "Ga2–N5", "group": "NH₄, which leaves", "length_ang": 3.775, "bond_order": 0, "charge": -0.62, "hydrogen_bonds_accepted": 0}, {"atoms": "Ga2–O1", "group": "OH", "length_ang": 1.845, "bond_order": 0.66, "charge": -0.89, "hydrogen_bonds_accepted": 1}, {"atoms": "Ga2–O3", "group": "OH", "length_ang": 1.846, "bond_order": 0.68, "charge": -0.9, "hydrogen_bonds_accepted": 1}, {"atoms": "Ga2–O4", "group": "OH", "length_ang": 1.846, "bond_order": 0.66, "charge": -0.89, "hydrogen_bonds_accepted": 1}, {"atoms": "Ga2–O6", "group": "OH₂", "length_ang": 1.958, "bond_order": 0.44, "charge": -0.72, "hydrogen_bonds_accepted": 0}]}], "barrier": {"at_25_C_kJ_per_mol": {"ωB97M-V": 50.2, "PBE0-D3(BJ)": 56.4, "r²SCAN-D4": 50.2, "LC-ωPBE-D3(BJ)": 57.3, "ωB97M-V in C-PCM": 49.3}, "range_over_the_methods_kJ_per_mol": 8.0, "that_range_as_percent_of_ωB97M-V's_barrier": 16, "by_ωB97M-V_it_runs": "from the reactants' complex to saddle 1", "its_parts_by_ωB97M-V_kJ_per_mol": {"energy_in_a_vacuum": 20.2, "the_continuum": 28.4, "zero_point_energy": -3.1, "thermal_enthalpy": -1.8, "minus_T_times_entropy": 6.6}, "the_same_rise_by_the_structures'_B3LYP-D4_kJ_per_mol": 60.5}, "rates": [{"celsius": 25, "barrier_by_ωB97M-V_kJ_per_mol": 50.2, "log10_of_the_rate_per_second_with_1_mol_per_L_of_etchant": {"ωB97M-V": 4.0, "PBE0-D3(BJ)": 2.9, "r²SCAN-D4": 4.0, "LC-ωPBE-D3(BJ)": 2.8, "ωB97M-V in C-PCM": 4.2}}, {"celsius": 80, "barrier_by_ωB97M-V_kJ_per_mol": 51.7, "log10_of_the_rate_per_second_with_1_mol_per_L_of_etchant": {"ωB97M-V": 5.2, "PBE0-D3(BJ)": 4.4, "r²SCAN-D4": 5.3, "LC-ωPBE-D3(BJ)": 4.1, "ωB97M-V in C-PCM": 5.4}}, {"celsius": 160, "barrier_by_ωB97M-V_kJ_per_mol": 68.0, "log10_of_the_rate_per_second_with_1_mol_per_L_of_etchant": {"ωB97M-V": 4.7, "PBE0-D3(BJ)": 5.0, "r²SCAN-D4": 5.5, "LC-ωPBE-D3(BJ)": 3.8, "ωB97M-V in C-PCM": 6.0}}], "net_reaction": {"about": "That bond's reaction with the neutral reagent, between separate molecules in the continuum with no explicit water, each at 1 mol/L but for water, which is pure. The form of [NH2][Ga]([OH])([OH])<-[OH2] that is used has NH₃(Ga) and OH(Ga) in place of the named form's NH₂(Ga) and OH₂(Ga), since none was found that is clearly lower by ωB97M-V. Against eight measured equilibria, ωB97M-V's net reactions are 28 kJ/mol (109%) too favourable for the four in which HF replaces a borate's OH, and 6 (47%) off on average for the rest.", "smiles": "O + [NH2][Ga]([OH])([OH])<-[OH2] >> N + [OH][Ga]([OH])([OH])<-[OH2]", "free_energy_at_25_C_kJ_per_mol": {"ωB97M-V": 39.1, "PBE0-D3(BJ)": 43.1, "r²SCAN-D4": 40.7, "LC-ωPBE-D3(BJ)": 45.1, "CCSD(T)": 40.6, "ωB97M-V in C-PCM": 37.9}, "energy_without_thermal_terms_by_ωB97M-V_kJ_per_mol": 53.6}, "starts_in_the_search": 11897, "series": ["Ga(OH)₂(H₂O) bound to an element of group V, in which what changes is the group that leaves", "M(OH)₂(H₂O)–NH₂, in which what changes is the element M", "Ga(OH)₂(H₂O)–NH₂ with each etchant"], "structures_ang": {"the separate cluster": ["N -1.009 0.330 1.095", "Ga 0.373 -0.023 -0.336", "O 0.257 -1.812 -0.792", "O -0.131 1.220 -1.605", "O 2.028 0.350 0.393", "H -0.993 1.308 1.403", "H -1.960 0.133 0.764", "H -0.557 -2.003 -1.281", "H 0.431 1.177 -2.392", "H -0.851 -0.251 1.925", "H 2.411 -0.427 0.827"], "the reactants' complex": ["O 0.948 0.485 0.643", "Ga 0.323 -0.483 -0.885", "O 1.049 -2.152 -0.684", "O 0.580 0.498 -2.411", "N -1.653 -0.502 -0.643", "O -0.043 2.875 0.648", "O -0.405 2.995 -2.026", "O 0.541 -0.801 2.849", "O 0.299 -3.225 1.679", "H 0.776 0.023 1.537", "H -0.303 -0.566 3.266", "H 1.502 0.494 -2.711", "H 0.423 -1.731 2.516", "H -1.914 -0.879 0.275", "H -2.047 0.443 -0.707", "H -0.211 3.013 -0.324", "H -2.121 -1.077 -1.352", "H 0.583 3.568 0.906", "H -0.057 2.090 -2.241", "H -1.330 2.991 -2.318", "H 0.966 -3.866 1.967", "H 0.912 -2.713 -1.463", "H 0.595 -2.921 0.780", "H 0.591 1.439 0.698"], "saddle 1": ["O 0.614 1.395 -0.636", "Ga -0.419 0.013 -1.255", "O -1.272 -0.040 -2.859", "O -1.407 -0.889 0.150", "N -2.672 1.580 -0.373", "O 1.827 0.605 1.605", "O 0.970 -1.319 -1.544", "O 2.811 -1.490 0.215", "O -0.101 -1.150 2.337", "H 0.142 2.241 -0.615", "H -2.089 0.479 -2.868", "H -0.893 -1.031 1.033", "H -2.111 -0.222 0.320", "H -2.646 2.067 0.527", "H -3.653 1.348 -0.550", "H 1.393 1.040 0.819", "H -2.419 2.279 -1.076", "H 2.276 1.300 2.109", "H 0.657 -2.214 -1.759", "H 1.724 -1.407 -0.845", "H 3.688 -1.329 -0.165", "H 2.621 -0.711 0.798", "H 0.307 -2.026 2.424", "H 0.651 -0.518 2.207"], "the products' complex": ["O -2.012 0.533 0.786", "Ga -0.928 -0.936 0.521", "O -1.708 -2.588 0.259", "O 0.414 -0.795 1.782", "N -0.485 2.813 0.586", "O -0.179 -0.717 -1.275", "O 1.863 1.373 1.219", "O 2.014 0.672 -1.397", "O -0.272 -3.303 -1.949", "H -2.798 0.515 0.219", "H -1.836 -3.081 1.083", "H -1.155 1.996 0.634", "H 0.951 -1.601 1.826", "H -0.786 3.559 1.221", "H 0.459 2.465 0.862", "H -0.451 3.181 -0.370", "H -0.069 -1.604 -1.718", "H 0.683 -0.185 -1.357", "H 2.587 1.542 1.840", "H 1.400 0.542 1.527", "H 2.088 1.015 -0.471", "H 1.923 1.456 -1.960", "H -0.874 -3.312 -1.164", "H -0.829 -3.539 -2.706"]}, "run_times": ["search by a learned potential (OrbMol-v2) plus a model of solvation (24 atoms): 588 s on 32 vCPUs (AMD EPYC).", "convergence of saddles, with the descents to their ends, by B3LYP-D4 in C-PCM water, in PySCF (24 atoms): 493 s on 8 vCPUs (AMD EPYC).", "relaxation of the lowest candidates by B3LYP-D4 in C-PCM water, in PySCF, 3 runs (24 atoms): 90 to 356 s each on 8 vCPUs (AMD EPYC).", "search by a learned potential (OrbMol-v2) plus a model of solvation, 7 runs (11 to 24 atoms): 32 to 587 s each on 16 vCPUs (AMD EPYC, Intel Xeon).", "vibrations by B3LYP-D4 in C-PCM water, in PySCF, 4 runs (24 atoms): 494 to 686 s each on 16 vCPUs (AMD EPYC, Intel Xeon).", "def2-TZVPD single points in PySCF, in four functionals in SMD water, and in ωB97M-V also in C-PCM and a vacuum, 9 runs (3 to 24 atoms): 14 to 742 s each on 4 vCPUs (AMD EPYC, Intel Xeon).", "relaxation of the lowest candidates by B3LYP-D4 in C-PCM water, in PySCF, 5 runs (3 to 13 atoms): 17 to 157 s each on 4 vCPUs (AMD EPYC, Intel Xeon).", "vibrations by B3LYP-D4 in C-PCM water, in PySCF, 5 runs (3 to 13 atoms): 7 to 186 s each on 4 vCPUs (AMD EPYC, Intel Xeon).", "search by a learned potential (OrbMol-v2) plus a model of solvation, 3 runs (3 to 10 atoms): 10 to 220 s each on 4 vCPUs (AMD EPYC)."]}